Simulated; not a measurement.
{"series": "Steps on Cu(100)", "what_changes": "the step's direction", "about": "These values are gathered from the members' own records, and the series may have further members that aren't given here. A pair of members is compared in the methods that have both. The methods disagree on it if two put it in opposite orders, each by more than any stated margin, and it's otherwise too close to tell if one is within that margin. Signs are counted likewise. A percentage is null where the mean size is within the margin. Agreement between methods doesn't show that they're right.", "quantities": [{"quantity": "the step's energy with the widest terraces calculated, in meV/Å", "methods_and_checks": ["Single points in VASP on PBEsol's structures, each stretched to the method's own bulk lattice, at 0 K and with no reconstruction. The slabs are about 18 Å thick, with 0.3 eV of smearing. The method missed our check against eight measured ratios of step energies, with a median error of 14% in r²SCAN+rVV10."], "members": [{"member": "the step along [010]", "note": "Of the (3 -1 1) face: The thinner slab moves PBEsol's dipole of 0.033 debye by 0.012, so the dipoles are only rough. Of the (5 -1 1) face: The thinner slab moves PBEsol's dipole of 0.030 debye by 0.009, so the dipoles are only rough. Of the (7 -1 1) face: The thinner slab moves PBEsol's dipole of 0.041 debye by 0.013, so the dipoles are only rough.", "r²SCAN+rVV10": 91.9, "PBEsol": 87.6, "RPBE": 62.9, "LDA": 94.6}, {"member": "the step along [011]", "note": "Of the (3 -1 1) face: The thinner slab moves PBEsol's dipole of 0.033 debye by 0.012, so the dipoles are only rough. Of the (5 -1 1) face: The thinner slab moves PBEsol's dipole of 0.030 debye by 0.009, so the dipoles are only rough. Of the (7 -1 1) face: The thinner slab moves PBEsol's dipole of 0.041 debye by 0.013, so the dipoles are only rough.", "r²SCAN+rVV10": 70.9, "PBEsol": 64.8, "RPBE": 46.3, "LDA": 69.1}], "agreement": {"margin": 3.0, "all methods": {"on_each_member's_sign": {"agree": 2, "disagree": 0}, "on_each_pair's_order": {"agree": 1, "disagree": 0}}, "PBEsol against r²SCAN+rVV10": {"on_each_member's_sign": {"agree": 2, "disagree": 0}, "on_each_pair's_order": {"agree": 1, "disagree": 0}, "mean_difference": -5.2, "mean_absolute_difference_as_percent_of_the_mean_size": 6.4, "mean_absolute_difference_in_changes_between_members_as_percent_of_their_mean_size": 8.6}, "RPBE against r²SCAN+rVV10": {"on_each_member's_sign": {"agree": 2, "disagree": 0}, "on_each_pair's_order": {"agree": 1, "disagree": 0}, "mean_difference": -26.8, "mean_absolute_difference_as_percent_of_the_mean_size": 32.9, "mean_absolute_difference_in_changes_between_members_as_percent_of_their_mean_size": 21.0}, "LDA against r²SCAN+rVV10": {"on_each_member's_sign": {"agree": 2, "disagree": 0}, "on_each_pair's_order": {"agree": 1, "disagree": 0}, "mean_difference": 0.45, "mean_absolute_difference_as_percent_of_the_mean_size": 2.8, "mean_absolute_difference_in_changes_between_members_as_percent_of_their_mean_size": 21.4}}}]}